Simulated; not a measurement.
{"formula": "Ni2Ge", "space_group": "Pnma", "property": "vacancy", "of": {"defect": "Ge vacancy", "charge": 0}, "method": {"name": "r²SCAN supercell, relaxed in a fixed cell", "program": "dft", "known_error": "In 25 pure metals the vacancy's energy was 0.3 eV from the measured one on average and up to 1.1 eV off; no alloy or metallic compound was checked, and of magnetic compounds only two oxides, whose O vacancies were 0.3 and 0.9 eV too high."}, "notes": ["It is in a supercell of 72 atoms that repeats every 9.6 Å.", "In the compound the chemical potential of Ge is at most its element's, and wherever it is lower, the vacancy costs less by as much."], "structure": {"cell": {"a": 5.096, "b": 3.788, "c": 7.183}, "sites": [["Ni", "4c", 0.0437, 0.25, 0.2072], ["Ni", "4c", 0.171, 0.25, 0.5604], ["Ge", "4c", 0.2124, 0.25, 0.8867]], "relaxed_in": "r²SCAN", "starting_structure": "a calculated one from the Materials Project"}, "values": {"formation_energy_with_its_atom_put_in_its_element_eV": 1.55, "the_same_with_no_atom_moved_eV": 1.99, "element_as": "Ge (space group Fd-3m)", "change_of_net_moment_muB": 0.0}, "ground_state": {"method": "r²SCAN", "program": "dft", "energy_above_hull_meV_per_atom": 3, "magnetic_order": "none"}, "notes_on_the_results": {"notes": ["Relaxing moves the nearest atoms: 10 Ni by between 0.49 Å inwards and 0.06 Å outwards. The only distance that shortens by 0.4 Å or more, to under 3.6 Å, is Ni–Ni, from 3.73 to 3.17 Å.", "A learned potential (PET-OMat) gave DFT its first guess, and found no other low minimum by pushing the atoms around this vacancy. From the undistorted crystal, DFT reached the same energy."]}, "run_times": {"this_property": ["The learned potential PET-OMat, relaxations of a supercell with a vacancy (71 atoms, 1 defect position): 43 s on 16 vCPUs (AMD EPYC).", "r²SCAN relaxation in a fixed cell, 3 runs (24 k-points): from 2.6 min (72 atoms, 5 steps) to 3.6 min (71 atoms, 6 steps) on 16 vCPUs (AMD EPYC), summing to 9.6 min.", "r²SCAN single point, 7 runs: from 70 s (12 atoms, 1,080 k-points) to 10 min (71 atoms, 180 k-points) on 16 vCPUs, summing to 31 min.", "r²SCAN single point (12 atoms, 144 k-points): 18 s on 4 vCPUs (AMD EPYC).", "Together these used 11 vCPU-hours.", "Its runs, timed or not, include those on the perfect crystal, but not any shared ones behind its element's energy."]}}